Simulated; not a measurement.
{"formula": "Bi6HfO8(PO4)2", "space_group": "C2", "property": "point defect", "of": {"defect": "Nb on Hf's site"}, "method": {"name": "HSE06 supercell at one k-point, with the atoms held where r²SCAN left them after a search in PBEsol, and corrected for its size", "program": "VASP 6.6.1, with our DFT code for the band gap and the permittivities, and pydefect 0.10.1 for the correction"}, "notes": ["Charges from +1 to −3 were calculated, in a supercell of 75 atoms whose images lie 11.3 Å apart. There, at one mean-value k-point, away from Γ, VASP relaxed 16 defect structures with PBEsol, and then, with r²SCAN, the best at each charge that the defect held. A relaxation stops, often at its first step in the second functional, once it is predicted to gain under 4 meV more in the first or 8 meV in the second, and that gain is counted. One that runs out of steps may have up to 50 meV left. The size correction (after Kumagai and Oba) uses a static permittivity of 19 to 47 by axis.", "Each charge's spin was chosen at a k-point that splits degenerate levels, and in PBEsol unless another came close there, so a higher one may be the true one. Only the nearest neighbours are listed, so longer bonds may be left out.", "In such a compound of Bi, HSE06's gap may be too wide as well as too narrow, and the levels' depths err with it.", "The remaining notes are on the crystal's structure and ground state.", "With spin–orbit coupling a gap in r²SCAN is usually too narrow, so it needn't be nearer the real one than the gap without."], "caution": "Some of these results are doubtful; see the notes after them.", "structure": {"cell": {"a": 15.581, "b": 5.458, "c": 11.429, "beta": 132.78}, "sites": [["Bi", "4c", 0.0089, 0, 0.3503], ["Bi", "4c", 0.1654, 0.4974, 0.6786], ["Bi", "4c", 0.1799, 0.5556, 0.0174], ["Hf", "2a", 0, 0.9827, 0], ["P", "4c", 0.1326, 0.4794, 0.2774], ["O", "2b", 0, 0.2493, 0.5], ["O", "2b", 0, 0.7638, 0.5], ["O", "4c", 0.0507, 0.6972, 0.166], ["O", "4c", 0.0683, 0.2427, 0.172], ["O", "4c", 0.1383, 0.4644, 0.4144], ["O", "4c", 0.1465, 0.7367, 0.8189], ["O", "4c", 0.1474, 0.2304, 0.8142], ["O", "4c", 0.1529, 0.9294, 0.058], ["O", "4c", 0.2486, 0.5017, 0.318]], "relaxed_in": "r²SCAN", "starting_structure": "a guess, made by putting other elements into another crystal's structure, and relaxing or resizing it with learned potentials"}, "values": {"host_band_gap_eV": 4.11, "stable_charges": [1, 0, -3], "further_charges_may_be_stable": true, "transition_levels": [{"charges": "+1/0", "above_valence_band_eV": 3.17, "below_conduction_band_eV": 0.95}, {"charges": "0/-3", "above_valence_band_eV": 4.02, "below_conduction_band_eV": 0.1}]}, "ground_state": {"method": "r²SCAN", "program": "our DFT code", "energy_above_hull_meV_per_atom": 0, "magnetic_order": "none"}, "notes_on_the_results": {"notes": ["VASP then ran HSE06 on five of the defect's structures and on the perfect cell, with the atoms held. Those are the states that were stable in r²SCAN or might become so, with any other spin that lay lowest in PBEsol but that neither of the two could hold, and the hybrid hasn't tested any other charge. The valence-band top is the perfect cell's highest level, moved by r²SCAN's step from its k-point to the true top, and the gap of 4.1 eV is HSE06's by our DFT code. These values leave out spin–orbit coupling, which narrows the ground state's gap by 0.35 eV.", "As the Fermi level rises through the gap, the defect's charge goes from +1 to 0, then −3. (+1/0) lies 3.17 eV above the valence-band top and 0.95 eV below the conduction-band bottom. (0/−3) lies 4.02 eV above the valence-band top and 0.10 eV below the conduction-band bottom. It takes more than one electron at once (negative U), and there the charge −1 lies 0.16 eV higher and −2 lies 0.09 eV higher.", "Counting from the valence-band top, the study from r²SCAN's energies, in the same gap, has (+1/0) at 3.27 eV; (0/−3) at 3.99 eV.", "At a charge of +1, it has 6 O at 1.92 to 2.12 Å, where Hf had 6 O at 2.01 to 2.15 Å. At a charge of 0, with one unpaired electron and 89% of the atoms' spin on one Nb, it has 6 O at 1.95 to 2.22 Å, where Hf had 6 O at 2.01 to 2.15 Å. At a charge of −3, it has 5 O at 1.95 to 2.19 Å, where Hf had 6 O at 2.01 to 2.15 Å (of which 1 O is now 2.86 Å away), and lies 0.4 Å off the site, and one Bi atom has moved 0.9 Å towards the defect's site.", "Where Nb has a partly filled d or f shell, its levels are less sure, since its structures and spins come from semilocal functionals, and a hybrid too can misplace such a shell. That near the conduction-band bottom, and at so high a charge, (0/−3) may not lie in the gap at all, given the error of the correction for the cell's size.", "The remaining notes are on the crystal's structure and ground state.", "Without spin–orbit coupling, a wide gap in r²SCAN of an oxide of Bi is typically within about 10% of the measured edge of absorption."], "on_the_method": {"known_error": "Twenty donors' levels were 0.13 eV from measured ones on average, but the eight deeper than 0.1 eV were 0.3 off and the worst 1.2."}}, "run_times": {"this_property": ["Our DFT code, r²SCAN single point (25 atoms, 24 k-points): 18 s on 4 vCPUs (AMD EPYC).", "Our DFT code, HSE06 single point with band energies (25 atoms, 24 k-points, bands at 1 k-point): 2.7 min on 16 vCPUs (AMD EPYC).", "Our DFT code, r²SCAN single point with band energies (25 atoms, 72 k-points, bands at 4 k-points): 15 s on 16 vCPUs (AMD EPYC).", "Our DFT code, r²SCAN DFPT Γ-point phonons, permittivity and Born charges with their ground state (25 atoms, 24 k-points, further k-points of its own for the field's response): 1.8 min on 16 vCPUs (AMD EPYC).", "Our DFT code, r²SCAN DFPT Γ-point phonons with their ground state (25 atoms, 120 k-points): 4.3 min on 16 vCPUs (AMD EPYC).", "pydefect, finite-size charge corrections, 21 runs: 2 to 3 s each on 4 vCPUs, summing to 49 s.", "Its runs, timed or not, include those on the perfect crystal, and the semilocal search for the defect's structures."]}}